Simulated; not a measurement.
{"formula": "CrPd2Au", "space_group": "P4/mmm", "property": "relaxed structure and formation energy", "method": {"name": "r²SCAN", "program": "dft", "known_error": "On magnetic metals in our tests, it missed measured formation enthalpies by 0.08 eV per atom and volumes by 2% on average. Its competing phases and elements may have used any of our builds. Put on one zero, their energies agreed within 0.13 meV per atom in nine of ten, but about one magnetic run in fifty ended in another state."}, "notes": ["A learned potential took the relaxation's first steps, and DFT finished it. No distortion of lower symmetry was looked for, except any that an order of spins or orbitals brings, so the crystal may be unstable against one.", "The values with spin–orbit coupling rest on a further run, with no atom moved and the spins started along c. All the others leave it out.", "The hull is built from a list of measured and predicted phases of these elements, in the same method. Most of those were relaxed by a learned potential and then loosely by DFT, which in a few left the potential's cell as it was.", "In our tests the cohesive energies of 22 transition metals missed by 0.4 eV per atom on average, and a compound carries its elements' errors in proportion.", "The states at the Fermi level are averaged over about 0.1 eV.", "The formation energy is relative to antiferromagnetic bcc Cr, fcc Pd (ferromagnetic in r²SCAN, unlike the real metal; the moments lower that metal by about 10 meV per Pd atom) and fcc Au.", "r²SCAN puts the magnetic metals Cr, Fe and Co too low in energy beside many of their compounds, so one that has been made can seem unstable, most of all where that element is among its competing phases. In our tests, the formation energies of CoSb, Co₂P, Zr₂Co, HfCo₂, FeGe, FeSi and Cr₃Si lay about 0.1 to 0.2 eV per atom above measured ones, but those of Pt's alloys with Cr or Fe (CrPt₃, FePt, FePt₃ and Fe₃Pt) lay about as far below.", "r²SCAN can give a metal moments that are too large, or that the real one lacks, and can choose the wrong order."], "values": {"formation_energy_eV_per_atom": -0.19, "energy_above_hull_meV_per_atom": 0, "cohesive_energy_eV_per_atom": 3.97, "band_gap_eV": 0.0, "states_at_fermi_level_per_eV_per_atom": 0.67, "unenhanced_sommerfeld_coefficient_mJ_per_K2_per_mol_of_atoms": 1.57, "density_g_per_cm3": 12.38, "volume_Å3_per_atom": 15.49, "magnetic_order": "antiferromagnetic", "kind_of_order_is_decided_in_this_method": true, "net_moment_μB_per_formula_unit": 0.0, "formation_energy_with_spin_orbit_eV_per_atom": -0.198, "band_gap_with_spin_orbit_eV": 0.0, "states_at_fermi_level_with_spin_orbit_per_eV_per_atom": 0.67, "dimensions_of_bonding": 3, "is_polar": false, "nearest_neighbours_Å": {"Cr–Pd": 2.78, "Pd–Au": 2.78}, "neighbours": {"Cr": "8 Pd at 2.78 Å and 4 Au at 2.83 Å [cuboctahedron]", "Pd": "4 Cr at 2.78 Å, 4 Au at 2.78 Å and 4 Pd at 2.83 Å [cuboctahedron]", "Au": "8 Pd at 2.78 Å and 4 Cr at 2.83 Å [cuboctahedron]"}, "shortest_distances_of_other_pairs_Å": {"Cr–Cr": 3.88, "Au–Au": 3.88}, "lowest_mixture_of_other_formulas": [{"formula": "CrPd3Au2", "space_group": "Cmmm", "share_of_atoms": 0.6, "formation_energy_eV_per_atom": -0.161, "structure_is_by_analogy": true}, {"formula": "CrPd2", "space_group": "Immm", "share_of_atoms": 0.3, "formation_energy_eV_per_atom": -0.161, "structure_is_by_analogy": true}, {"formula": "CrAu", "space_group": "P4/mmm", "share_of_atoms": 0.1, "formation_energy_eV_per_atom": -0.147, "structure_is_by_analogy": true}], "energy_above_that_mixture_meV_per_atom": -30}, "structure": {"cell": {"a": 3.996, "c": 3.88}, "sites": [["Cr", "1a", 0, 0, 0], ["Pd", "2e", 0, 0.5, 0.5], ["Au", "1c", 0.5, 0.5, 0]], "relaxed_in": "r²SCAN", "before_relaxation": {"source": "a calculated one from the Alexandria database", "space_group": "P4/mmm", "cell": {"a": 4.009, "c": 3.9}, "sites": [["Cr", "1a", 0, 0, 0], ["Pd", "2e", 0, 0.5, 0.5], ["Au", "1c", 0.5, 0.5, 0]]}}, "notes_on_the_results": {"notes": ["Learned potentials relaxed some other structures of this formula and put them higher, and DFT didn't calculate them. The nearest is in space group Fm-3m, and is estimated to lie about 80 meV per atom higher.", "The relaxed crystal is itself among the listed phases, one from Alexandria."]}, "run_times": {"relaxation_and_ground_state": ["The learned potential PET-OMat, first guess at the structure, which DFT may not use (4 atoms): 9 s on 4 vCPUs (Intel Xeon).", "r²SCAN single point, 12 runs (spin-polarised): from 7 s (4 atoms, 128 k-points) to 20 s (8 atoms, 9×9×9 k-mesh) on 4 vCPUs, summing to 2.2 min.", "r²SCAN relaxation (4 atoms, 588 k-points, spin-polarised, 6 steps): 15 s on 4 vCPUs (AMD EPYC).", "r²SCAN relaxation, 2 runs (spin-polarised): 15 s (4 atoms, 3,528 k-points, 5 steps) and 21 s (8 atoms, 9×9×9 k-mesh, 8 steps) on 16 vCPUs.", "r²SCAN single point with band energies (8 atoms, 9×9×9 k-mesh, bands at 163 k-points, spin-polarised): 17 s on 16 vCPUs (AMD EPYC).", "r²SCAN single point with density of states (8 atoms, 6×6×6 k-mesh, 12×12×12 k-mesh for the density of states, spin-polarised): 18 s on 16 vCPUs (AMD EPYC).", "r²SCAN+SOC single point with density of states (8 atoms, 6×6×6 k-mesh, 12×12×12 k-mesh for the density of states): 30 s on 16 vCPUs (AMD EPYC).", "Together these used 37 vCPU-minutes."]}}